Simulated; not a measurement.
{"material": "amorphous SiO₂/largely crystalline HfO₂ with an oxide layer of 50% B and 50% In", "family": "dipole layers between amorphous silica and largely crystalline hafnia", "design": {"dopant": "B", "codopant": "In", "share": 50}, "added_cations_1e14_per_cm2": {"B": 3.63, "In": 3.63}, "method": "Learned potentials made this structure. NEP89 quenched the two films, and PET-MAD relaxed them, and then, with every mass set to 25 u, melted the middle of the stack at 5000 K, held it at 3200 K for 4.5 ps, cooled it to 1400 K in 9 ps and then to 100 K, and relaxed it. r²SCAN at 500 eV (PAW, Γ point, dipole correction) then relaxed it for up to 12 steps, towards 0.12 eV/Å. Atoms tagged 0 stayed where the potentials put them, and those tagged 2 moved as one body. The undoped stacks' and crystalline oxides' values were calculated beforehand in the DFT code, with the same PAW files. A threshold shift is the vacuum step of a blank, which is the same stack with a layer of HfO₂, less this stack's.", "check_against_measurements": "This method missed its check: for six elements, differences between mean shifts were 0.32 V off, where 0.25 was allowed and predicting no change gives 0.44. That supports a large change's direction, and not its size. The other quantities are unchecked. No measured shift was compared for B. No measured shift was compared for In.", "limits": "There is no silicon channel, gate metal or fixed charge, and the layer was put at the interface by hand. The potentials have no explicit long-range electrostatics. PET-MAD's energies favour large dipoles more than r²SCAN's do, so it probably exaggerates differences between layers. The slab's free faces can set its gap. The melt's height is fixed by an assumed volume for each oxide, which the added thickness mostly repeats.", "note": "This is one small glass. Its step scatters from glass to glass by 0.6 to 1.2 V, depending on the layer, so only the mean of many is a prediction. A state's shares are as the DFT code divides it among the atoms, and another division would give other shares.", "zero_of_the_shifts": "The blank only adds HfO₂ to HfO₂, which should shift nothing, yet its vacuum step lies 0.26 ± 0.05 V from that of the stack with no layer, for an unknown cause. So the zero of these shifts is unsure by about that much, and those from the blank were mostly more negative than the measured ones. This layer's mean shift is negative from the blank and positive from the stack with no layer, so the calculation doesn't show which way it moves a threshold.", "threshold_shift_of_all_cells_V": {"mean": -0.071, "standard_error": 0.074, "cells": 126, "mean_from_the_stack_with_no_layer": 0.189}, "r2SCAN": {"vacuum_step_hafnia_less_silica_eV": -0.06, "slab_gap_eV": 2.338, "highest_filled_state_shares": {"O": 0.95, "Si": 0.0, "Hf": 0.05, "B": 0.0, "In": 0.0}, "lowest_empty_state_shares": {"O": 0.53, "Si": 0.04, "Hf": 0.02, "B": 0.01, "In": 0.39}, "threshold_shift_V": -1.499, "largest_force_left_eV_per_angstrom": 0.067, "dopants": {"B": {"effective_coordination_number": 2.93, "oxygen_bond_angstrom": 1.368, "share_of_its_oxygens_on_Si": 0.0, "share_of_its_oxygens_on_Hf": 0.7}, "In": {"effective_coordination_number": 4.67, "oxygen_bond_angstrom": 2.142, "share_of_its_oxygens_on_Si": 0.5, "share_of_its_oxygens_on_Hf": 0.33}}, "Si_O_Si_bridges": 43, "oxygens_on_one_Si": 10, "O_O_bonds": 0}, "structure_from_the_learned_potentials": {"cell_angstrom": [10.5, 10.5, 29.0], "elements": "O O Si O O O O Si Si O O Si O O O Si O O Si Si Si O O Si O O O Si O O Si Si O O O O O Si Si O O O Si Si O O Si O O Si O O O O O O O O O Si O Si Si O O O O Si Si O O Si O Hf O Hf O Hf Hf O O Hf Hf O O O O Hf O O O O O O O Hf O Hf O Hf O Hf O O Hf O O Hf O O O Hf O Hf O O O O O Hf O O O Hf O O O O Hf Hf O Hf Hf Hf O O O Hf O O O O O Hf B O In O O In B In O O B O B O In O O O O O", "tags": "01110100010100111001001000001100110001001010111011101010000110101111011111221112112122221122211211111212211122222222111112111212122112122221122211111111111111111111", "positions_angstrom": [[2.293, 9.936, 7.278], [7.709, 0.547, 10.248], [5.939, 8.101, 12.147], [2.685, 5.387, 10.868], [10.026, 10.475, 7.483], [1.086, 6.351, 12.684], [7.614, 9.796, 6.174], [3.198, 8.731, 6.683], [0.568, 2.601, 8.751], [4.25, 1.452, 12.695], [9.346, 1.275, 5.386], [4.156, 0.093, 11.799], [1.461, 1.271, 8.759], [9.196, 4.045, 5.518], [7.758, 2.984, 11.132], [6.465, 6.184, 9.892], [7.791, 6.976, 16.445], [6.15, 9.936, 8.33], [1.002, 10.329, 8.177], [8.161, 4.5, 11.6], [3.392, 6.002, 7.56], [3.493, 7.612, 7.836], [9.648, 4.498, 12.125], [0.441, 7.893, 5.883], [5.853, 1.203, 6.368], [0.282, 7.858, 7.525], [1.754, 5.787, 7.626], [6.083, 5.442, 6.825], [7.913, 5.578, 10.361], [5.01, 0.286, 10.464], [0.398, 6.431, 8.335], [9.341, 2.633, 6.307], [5.41, 5.238, 10.731], [3.625, 3.019, 10.696], [2.081, 8.043, 5.611], [0.166, 2.857, 7.209], [4.703, 9.292, 6.202], [2.974, 4.204, 9.804], [6.062, 10.117, 6.713], [10.09, 9.16, 5.302], [7.041, 4.831, 12.747], [6.029, 2.026, 8.829], [5.517, 5.224, 12.372], [9.2, 10.286, 6.078], [0.842, 9.504, 9.588], [1.484, 3.763, 9.346], [1.5, 9.29, 11.039], [9.614, 5.577, 7.739], [9.613, 1.099, 11.902], [3.586, 2.905, 12.328], [9.725, 2.365, 9.599], [6.267, 6.156, 8.268], [5.317, 6.765, 12.879], [4.55, 5.86, 6.358], [2.538, 10.482, 11.488], [10.116, 6.56, 5.371], [7.469, 5.895, 6.052], [5.995, 3.833, 6.829], [8.076, 2.392, 7.286], [6.242, 0.563, 9.491], [4.798, 9.26, 12.476], [9.087, 5.544, 6.163], [8.735, 1.779, 10.713], [3.85, 4.76, 8.529], [2.386, 7.937, 11.034], [8.726, 4.266, 15.764], [6.212, 7.681, 10.563], [1.596, 6.522, 11.152], [6.465, 2.39, 7.311], [10.042, 0.472, 16.612], [0.476, 6.518, 9.938], [7.628, 5.376, 16.288], [6.353, 4.617, 20.048], [8.018, 0.655, 19.438], [4.66, 0.649, 21.689], [8.152, 1.911, 23.268], [6.354, 1.927, 19.828], [1.266, 6.014, 19.584], [9.703, 2.612, 16.517], [6.398, 3.062, 23.696], [8.754, 7.612, 18.804], [6.647, 8.268, 17.638], [9.898, 4.497, 22.165], [9.803, 10.431, 14.301], [4.659, 5.899, 21.683], [9.905, 0.621, 23.642], [1.149, 0.655, 21.684], [4.654, 7.159, 23.265], [4.857, 1.782, 17.826], [0.085, 2.592, 14.667], [9.908, 8.312, 23.694], [8.155, 8.627, 21.881], [4.657, 8.626, 21.876], [2.322, 9.374, 16.987], [6.131, 5.146, 15.671], [4.653, 1.911, 23.268], [0.96, 3.102, 17.254], [4.484, 5.837, 19.525], [3.072, 2.404, 16.368], [3.666, 9.26, 15.632], [8.207, 2.205, 17.982], [1.15, 1.912, 23.266], [4.835, 9.426, 18.158], [1.149, 3.379, 21.875], [1.151, 7.162, 23.261], [3.703, 6.844, 17.849], [0.93, 8.038, 18.961], [6.316, 3.332, 18.416], [6.409, 0.621, 23.639], [4.652, 3.373, 21.873], [2.902, 5.869, 23.627], [9.905, 9.749, 22.168], [8.148, 5.905, 21.684], [2.901, 4.492, 22.162], [8.15, 3.378, 21.877], [1.144, 5.902, 21.681], [0.368, 9.061, 12.195], [2.785, 4.678, 19.953], [6.499, 9.898, 20.056], [9.935, 9.02, 18.091], [6.216, 7.035, 19.147], [2.902, 8.309, 23.693], [3.068, 10.151, 20.0], [4.868, 0.461, 19.526], [9.908, 5.118, 19.976], [6.403, 5.87, 23.641], [0.605, 5.844, 15.19], [6.402, 8.311, 23.698], [4.376, 6.056, 16.157], [6.408, 9.745, 22.17], [8.16, 0.654, 21.686], [2.922, 8.616, 18.735], [8.072, 5.956, 19.581], [6.401, 4.496, 22.167], [2.426, 4.666, 16.201], [9.9, 3.063, 23.694], [2.902, 0.62, 23.635], [8.154, 7.159, 23.269], [2.901, 3.061, 23.693], [5.301, 7.942, 16.077], [9.758, 10.198, 19.729], [1.154, 8.629, 21.871], [9.899, 5.871, 23.637], [2.905, 9.745, 22.168], [4.141, 1.583, 16.638], [7.334, 8.624, 12.76], [0.487, 4.405, 13.612], [2.055, 2.874, 12.928], [4.423, 4.167, 12.965], [1.166, 7.819, 14.293], [2.172, 3.359, 16.68], [1.071, 1.03, 13.617], [0.871, 5.831, 17.586], [10.299, 8.73, 15.911], [10.038, 10.045, 15.594], [3.069, 7.262, 15.064], [1.23, 5.514, 16.365], [7.891, 9.855, 17.815], [8.923, 9.762, 12.497], [4.822, 4.601, 17.88], [4.455, 0.603, 15.78], [7.659, 4.849, 17.9], [2.992, 7.181, 20.151], [2.169, 9.8, 14.244]]}, "structure_after_r2SCAN": {"cell_angstrom": [10.5, 10.5, 29.0], "elements": "O O Si O O O O Si Si O O Si O O O Si O O Si Si Si O O Si O O O Si O O Si Si O O O O O Si Si O O O Si Si O O Si O O Si O O O O O O O O O Si O Si Si O O O O Si Si O O Si O Hf O Hf O Hf Hf O O Hf Hf O O O O Hf O O O O O O O Hf O Hf O Hf O Hf O O Hf O O Hf O O O Hf O Hf O O O O O Hf O O O Hf O O O O Hf Hf O Hf Hf Hf O O O Hf O O O O O Hf B O In O O In B In O O B O B O In O O O O O", "tags": "01110100010100111001001000001100110001001010111011101010000110101111011111221112112122221122211211111212211122222222111112111212122112122221122211111111111111111111", "positions_angstrom": [[2.293, 9.936, 7.278], [7.715, 0.554, 10.24], [5.844, 8.107, 12.12], [2.677, 5.408, 10.841], [10.026, 10.475, 7.483], [1.044, 6.39, 12.633], [7.614, 9.796, 6.174], [3.198, 8.731, 6.683], [0.568, 2.601, 8.751], [4.181, 1.453, 12.663], [9.346, 1.275, 5.386], [4.093, 0.098, 11.771], [1.461, 1.271, 8.759], [9.196, 4.045, 5.518], [7.727, 2.994, 11.093], [6.413, 6.195, 9.894], [7.659, 7.14, 16.236], [6.15, 9.936, 8.33], [1.002, 10.329, 8.177], [8.128, 4.517, 11.558], [3.392, 6.002, 7.56], [3.493, 7.612, 7.836], [9.63, 4.507, 12.021], [0.441, 7.893, 5.883], [5.853, 1.203, 6.368], [0.282, 7.858, 7.525], [1.754, 5.787, 7.626], [6.083, 5.442, 6.825], [7.872, 5.618, 10.348], [5.027, 0.275, 10.481], [0.398, 6.431, 8.335], [9.341, 2.633, 6.307], [5.389, 5.221, 10.727], [3.617, 3.024, 10.677], [2.081, 8.043, 5.611], [0.166, 2.857, 7.209], [4.703, 9.292, 6.202], [2.965, 4.211, 9.801], [6.062, 10.117, 6.713], [10.09, 9.16, 5.302], [7.025, 4.831, 12.724], [6.029, 2.026, 8.829], [5.494, 5.216, 12.372], [9.2, 10.286, 6.078], [0.8, 9.491, 9.556], [1.48, 3.767, 9.335], [1.462, 9.288, 11.006], [9.614, 5.577, 7.739], [9.651, 1.112, 11.823], [3.538, 2.915, 12.31], [9.704, 2.402, 9.562], [6.267, 6.156, 8.268], [5.27, 6.758, 12.86], [4.55, 5.86, 6.358], [2.503, 10.493, 11.374], [10.116, 6.56, 5.371], [7.469, 5.895, 6.052], [5.995, 3.833, 6.829], [8.076, 2.392, 7.286], [6.238, 0.564, 9.495], [4.69, 9.252, 12.47], [9.087, 5.544, 6.163], [8.732, 1.812, 10.682], [3.85, 4.76, 8.529], [2.367, 7.95, 10.995], [8.602, 4.413, 15.592], [6.093, 7.687, 10.53], [1.583, 6.538, 11.128], [6.465, 2.39, 7.311], [9.905, 0.609, 16.464], [0.454, 6.521, 9.927], [7.508, 5.539, 16.104], [6.21, 4.834, 19.857], [7.861, 0.87, 19.279], [4.509, 0.906, 21.51], [8.001, 2.168, 23.088], [6.195, 2.151, 19.635], [1.124, 6.234, 19.431], [9.55, 2.756, 16.367], [6.247, 3.319, 23.517], [8.564, 7.818, 18.592], [6.539, 8.456, 17.457], [9.747, 4.753, 21.986], [9.622, 10.532, 14.176], [4.509, 6.156, 21.504], [9.754, 0.877, 23.463], [0.998, 0.911, 21.505], [4.503, 7.415, 23.086], [4.707, 1.978, 17.618], [-0.074, 2.688, 14.52], [9.757, 8.568, 23.516], [8.005, 8.884, 21.702], [4.506, 8.882, 21.697], [2.2, 9.532, 16.783], [6.007, 5.272, 15.506], [4.502, 2.168, 23.089], [0.819, 3.228, 17.081], [4.339, 6.05, 19.353], [2.905, 2.512, 16.147], [3.561, 9.414, 15.458], [8.061, 2.4, 17.807], [0.999, 2.168, 23.087], [4.698, 9.616, 17.983], [0.998, 3.635, 21.696], [1.0, 7.419, 23.082], [3.549, 7.038, 17.674], [0.784, 8.228, 18.782], [6.17, 3.54, 18.222], [6.258, 0.878, 23.46], [4.501, 3.63, 21.694], [2.751, 6.126, 23.448], [9.754, 10.005, 21.989], [7.997, 6.161, 21.505], [2.75, 4.749, 21.983], [7.999, 3.634, 21.698], [0.993, 6.159, 21.502], [0.288, 9.034, 12.114], [2.648, 4.905, 19.781], [6.342, 10.132, 19.878], [9.788, 9.228, 17.954], [6.067, 7.231, 18.943], [2.751, 8.566, 23.514], [2.919, 10.38, 19.802], [4.71, 0.68, 19.336], [9.755, 5.344, 19.804], [6.252, 6.126, 23.462], [0.444, 5.969, 15.084], [6.251, 8.568, 23.519], [4.253, 6.22, 16.013], [6.257, 10.001, 21.991], [8.009, 0.91, 21.507], [2.787, 8.825, 18.561], [7.924, 6.156, 19.406], [6.25, 4.753, 21.988], [2.284, 4.788, 16.035], [9.749, 3.32, 23.516], [2.751, 0.876, 23.456], [8.003, 7.416, 23.09], [2.75, 3.317, 23.514], [5.181, 8.09, 15.907], [9.601, 10.408, 19.571], [1.004, 8.885, 21.692], [9.748, 6.127, 23.458], [2.754, 10.001, 21.989], [4.005, 1.738, 16.434], [7.249, 8.662, 12.672], [0.426, 4.5, 13.55], [2.0, 2.94, 12.861], [4.404, 4.153, 12.948], [1.031, 7.933, 14.226], [2.027, 3.476, 16.498], [0.914, 1.141, 13.509], [0.761, 5.96, 17.452], [10.168, 8.861, 15.787], [9.884, 10.165, 15.464], [2.939, 7.404, 14.909], [1.102, 5.634, 16.235], [7.743, 10.071, 17.64], [8.853, 9.776, 12.391], [4.671, 4.804, 17.7], [4.355, 0.754, 15.59], [7.528, 5.044, 17.722], [2.864, 7.411, 19.975], [2.036, 9.938, 14.079]]}, "run_times": ["melt and quench of 2 cells with the learned potential PET-MAD, 64 runs (164 atoms): 2,041 to 6,182 s each on 4 vCPUs (AMD EPYC, Intel Xeon).", "r²SCAN relaxation, 128 runs (164 atoms): 115 to 1,090 s each on 16 vCPUs (AMD EPYC, Intel Xeon).", "HSE06 single point, 4 runs (164 atoms): 442 to 849 s each on 16 vCPUs (AMD EPYC, Intel Xeon)."]}